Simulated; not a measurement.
{"formula": "Y5ScIn6", "space_group": "Immm", "property": "surface energy and work function", "of": {"face": "(0 1 1)", "termination": "half a plane of Y, with In at 0.64 Å, Y at 1.10 Å and In at 1.78 Å beneath it as cut"}, "method": {"name": "r²SCAN on a slab", "program": "dft", "known_error": "In our r²SCAN tests, work functions were 0.2 eV too low on average and up to 0.7 (37 faces of 16 crystals), and five elements' mean surface energies within 21% of measurement; compounds' are untested."}, "notes": ["The surface stress is rough: in our test on one face of a metal, it went from 0.8 to 1.9 N/m with the mesh and the thickness.", "The cut leaves half of one plane on each side, and a face that ends in a whole plane can have very different values.", "The cut breaks 26.0 Y–In (3.20 to 3.29 Å), 8.7 Y–Y (3.69 to 3.71 Å) and 2.2 Y–Sc (3.69 Å) bonds per nm², for the two new faces together.", "The slab is bare and stoichiometric. A learned potential (PET-OMat) chose its cut and starting positions, from which r²SCAN relaxed it. A reconstruction may have been missed, and no other thickness was tried."], "structure": {"cell": {"a": 5.286, "b": 7.382, "c": 15.844}, "sites": [["Y", "2a", 0, 0, 0], ["Y", "4i", 0, 0, 0.3282], ["Y", "4j", 0.5, 0, 0.1643], ["Sc", "2d", 0.5, 0, 0.5], ["In", "4h", 0, 0.234, 0.5], ["In", "8l", 0, 0.2582, 0.1624]], "relaxed_in": "r²SCAN", "starting_structure": "a calculated one from the Alexandria database", "slab": {"atoms": 48, "thickness_A": 13.4, "surface_cell": {"a": 9.13, "b": 10.57, "gamma": 106.8}}}, "values": {"surface_energy_J_per_m2": 1.05, "work_function_eV": 3.31, "tensile_surface_stress_averaged_over_directions_N_per_m": 1.2, "outer_atoms_move_out_from_slab_middle_A": {"Y": -0.38}}, "ground_state": {"method": "r²SCAN", "program": "dft", "energy_above_hull_meV_per_atom": 29, "magnetic_order": "none"}, "notes_on_the_results": {"notes": ["Another cut of this face gives 1.12 J/m², as the mean of its two sides."]}, "run_times": {"this_property": ["The learned potential PET-OMat, first guess at the structure, which DFT may not use (12 atoms): 8 s on 4 vCPUs (Intel Xeon).", "The learned potential PET-OMat, screening and relaxations of candidate slabs, 3 runs (at most 112 atoms): from 44 s (1 face) to 4.9 min (15 faces) on 16 vCPUs (AMD EPYC), summing to 6.8 min.", "r²SCAN relaxation in a fixed cell, 4 runs (cell with vacuum): from 18 s (24 atoms, 35 k-points, 5 steps) to 82 s (48 atoms, 16 k-points, 6 steps) on 16 vCPUs, summing to 3.4 min.", "r²SCAN single point, 8 runs: from 26 s (24 atoms, 88 k-points, cell with vacuum) to 2.1 min (24 atoms, 360 k-points) on 16 vCPUs, summing to 10 min.", "Together these used 5.5 vCPU-hours.", "These runs were for 4 cuts of its faces together."]}}